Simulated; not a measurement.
{"formula": "BaRu2O8", "space_group": "C2/m", "property": "lattice thermal conductivity", "of": {"temperature_K": 300}, "method": {"name": "the phonons' Boltzmann equation by relaxation times, with three-phonon and isotope scattering but none by electrons or spins, and wave-like tunnelling between branches, on forces from r²SCAN", "program": "The DFT code and phono3py 4.13, with our own scripts for the force constants", "known_error": "In our tests near 300 K, some in PBEsol, crystals that were too anharmonic for this method or had imaginary modes came out at 0.3 to 4 times the measured value."}, "notes": ["The crystal is taken as perfectly ordered, and any mixing of its elements on one kind of site, as in a solid solution, would usually lower the conductivity, and greatly if their masses differ widely.", "An element's sites are numbered in the order in which the structure lists them.", "The supercells' electrons are smeared by 0.2 eV, which weakens any anomaly that comes from the Fermi surface.", "Wavevectors q are in the reciprocal axes of the conventional cell.", "The remaining notes are on the crystal's structure and ground state.", "Without a U, r²SCAN can turn an insulating oxide or halide with moments into a metal.", "r²SCAN can give a metal moments that are too large, or that the real one lacks, and can choose the wrong order."], "caution": "Some of these results are doubtful; see the notes after them.", "values": {"conductivity_W_per_m_K": null}, "structure": {"cell": {"a": 10.806, "b": 5.318, "c": 6.742, "beta": 111.63}, "sites": [["Ba", "2a", 0, 0, 0], ["Ru", "4i", 0.2115, 0, 0.694], ["O", "4i", 0.1666, 0, 0.4193], ["O", "4i", 0.3828, 0, 0.8186], ["O", "8j", 0.1442, 0.2507, 0.7802]], "relaxed_in": "r²SCAN", "starting_structure": "a calculated one from the Alexandria database"}, "ground_state": {"method": "r²SCAN", "program": "dft", "energy_above_hull_meV_per_atom": 100, "magnetic_order": "ferromagnetic", "kind_of_order_is_decided_in_this_method": false}, "notes_on_the_results": {"notes": ["The conductivity isn't settled, since the fitted force constants give imaginary phonons, among them one of 20i cm⁻¹ at q = (0, 0, 1/2) (in the Brillouin zone of C2/m), with 88% of its kinetic energy on O (57% on O3 and 18% on O2) and 12% on Ba, so the crystal may be unstable at 0 K in this method, though the error from the fit or the k-points can be as large in a soft mode.", "With the imaginary modes simply left out, phono3py gives 0.54 W/(m K) at 300 K, as a mean over directions, with principal values from 0.40 to 0.67. That is by relaxation times and tunnelling, and without four-phonon scattering. It may be far off, and counts as no value. In our test in DFT, five real crystals with modes of up to 110i cm⁻¹ came out at 0.3 to 1.9 times their measured conductivities.", "The forces are those of the ferromagnetic state that was calculated, at 0 K. Heat that the spins carry is left out, and so is their scattering of phonons. That scattering would lower the lattice's part, above all where the spins are disordered. In r²SCAN the crystal has no gap, or one of under 0.1 eV. Heat that electrons carry, which is most of a good metal's, is left out, and so is their scattering of phonons. In our test, InAs, InSb and black phosphorus, whose calculated gaps are under 0.1 eV, came within 13% of their measured conductivities. Cu, TiC and θ-TaN came within 15% of the lattice's part in published calculations that have that scattering, but W was 4 times as high. Al was about 2 to 3.5 times as high as published even without it. TiN, HfN, TaC and NbC, which were checked for their high values, were 4 to 9 times as high as published lattice parts.", "A separate calculation of its harmonic spectrum, by frozen waves, found no imaginary mode at its own wavevectors.", "The remaining notes are on the crystal's structure and ground state.", "The magnetic order is undecided, since the lowest states are too close to rank with confidence.", "The ground state leaves out spin–orbit coupling, which is strong on Ru, and can change or remove the moments, and with them the order and any gap."]}, "run_times": {"this_property": ["Drawing of randomly displaced supercells: 2 s on 4 vCPUs (AMD EPYC).", "r²SCAN single point, 132 runs (spin-polarised): from 23 s (33 atoms, 36 k-points) to 3.1 min (55 atoms, 60 k-points) on 16 vCPUs (AMD EPYC), summing to 2.3 h.", "phono3py, harmonic phonons, after a fit of force constants to given forces (11 atoms, 990 q-points): 55 s on 16 vCPUs (Intel Xeon).", "phono3py, phonon Boltzmann transport by relaxation times with three-phonon scattering, after a fit of force constants to given forces (11 atoms, 990 q-points): 3.8 min on 16 vCPUs (Intel Xeon).", "Together these used 38 vCPU-hours."]}}